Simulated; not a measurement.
{"formula": "NbOICl2", "space_group": "C2", "property": "electric field gradients and quadrupole couplings", "method": {"name": "r²SCAN+rVV10", "program": "dft", "known_error": "In our tests on 74 crystals, 83 quadrupole couplings of various elements lay typically 10% from the measured ones, and within 25% four times in five, though small ones can be far off."}, "notes": ["The gradients are for atoms at rest. Vzz is the tensor's principal value of largest size. A coupling is the size of eQVzz/h, for the isotope's tabulated quadrupole moment Q (Stone, IAEA, INDC(NDS)-0833, 2021). A site's number counts its element's sites in the structure's order.", "Spin–orbit coupling is left out, which can move the gradients at and beside I. In our tests it moved some heavy elements' by next to nothing, and Bi's in Bi₂Se₃ by over half.", "The remaining notes are on the crystal's structure and ground state.", "The gap of a halide in r²SCAN+rVV10 is typically 25 to 35% too narrow, by our tests."], "caution": "Some of these results are doubtful; see the notes after them.", "structure": {"cell": {"a": 13.025, "b": 3.875, "c": 11.368, "beta": 116.31}, "sites": [["Nb", "4c", 0.1145, 0, 0.183], ["O", "4c", 0.1032, 0.5372, 0.1702], ["I", "4c", 0.0968, 0.0426, 0.4061], ["Cl", "4c", 0.1011, 0.0499, 0.9522], ["Cl", "4c", 0.1905, 0.5442, 0.7378]], "relaxed_in": "r²SCAN+rVV10", "starting_structure": "a calculated one from the Open Quantum Materials Database"}, "values": {"sites": {"Nb": {"Vzz_1e21_V_per_m2": -21.8, "asymmetry": 0.21, "isotope": "93Nb", "quadrupole_coupling_size_MHz": 169, "highest_NQR_line_MHz": 28.0}, "O": {"Vzz_1e21_V_per_m2": -1.69, "asymmetry": 0.59, "isotope": "17O", "quadrupole_coupling_size_MHz": 1.05, "highest_NQR_line_MHz": 0.297}, "I": {"Vzz_1e21_V_per_m2": 21.5, "asymmetry": 0.82, "isotope": "127I", "quadrupole_coupling_size_MHz": 358, "highest_NQR_line_MHz": 97.5}, "Cl1": {"Vzz_1e21_V_per_m2": -11.3, "asymmetry": 0.33, "Vzz_axis": "at 88° to its shortest bond (to Nb)", "isotope": "35Cl", "quadrupole_coupling_size_MHz": 22.4, "highest_NQR_line_MHz": 11.4}, "Cl2": {"Vzz_1e21_V_per_m2": 7.2, "asymmetry": 0.82, "Vzz_axis": "towards a neighbouring Nb", "isotope": "35Cl", "quadrupole_coupling_size_MHz": 14.2, "highest_NQR_line_MHz": 7.86}}}, "ground_state": {"method": "r²SCAN+rVV10", "program": "dft", "energy_above_hull_meV_per_atom": 0, "magnetic_order": "none"}, "notes_on_the_results": {"notes": ["By Löwdin's projections, Cl1's p orbital along the axis of Vzz holds 1.91 electrons, and the two across it 1.74 each on average; Cl2's p orbital along the axis of Vzz holds 1.68 electrons, and the two across it 1.81 each on average. These counts move charge from anions to cations, so they compare only between sites with like neighbours, and to about 0.03 electron. In our tests an imbalance of under 0.2 electron followed the gradient poorly.", "Where the asymmetry is near 1, Vzz's sign and axis say little."]}, "run_times": {"this_property": ["r²SCAN+rVV10 single point with electric field gradients (10 atoms, 160 k-points): 15 s on 16 vCPUs (Intel Xeon).", "r²SCAN+rVV10 single point (10 atoms, 160 k-points): 15 s on 16 vCPUs (Intel Xeon).", "Together these used 8.0 vCPU-minutes."]}}